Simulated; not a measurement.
{"formula": "NiRu4Ir", "space_group": "Amm2", "property": "optical response and colour of a metal", "method": {"name": "r²SCAN", "program": "dft", "known_error": "In our tests on 21 metals, its reflectance near 633 nm missed the measured one by 4 percentage points in the median, but by 19 to 28 in copper, TiN and AuAl₂, and in an earlier test by 38 in VN."}, "notes": ["The spectrum is that of independent particles, without local fields or spin–orbit coupling. The free electrons' damping isn't calculated, but taken as 0.1 eV. The transitions between bands are smeared by 0.1 eV, and their lifetimes, which would smooth peaks and dips, are left out.", "A reflectance is a flat surface's at normal incidence, and the colour is that of its mirror reflection in daylight. They and ε are means over polarisations. The film is free-standing and has that mean ε, and the sunlight is AM1.5G. The sphere is far smaller than the wavelength, and a value for a range is a mean over photon energy.", "The lowest plasmon is taken as the first energy at which ε₁ rises through zero with an ε₂ under 2, or under 5 if that zero is sharp. The strongest peak of energy loss can lie far higher. Over 8 eV ε₁ often grazes zero, so the plasmon can be many eV wide, and another zero could have counted. Its energy hasn't been tested against measurement."], "values": {"unscreened_plasma_energy_of_free_electrons_eV": 5.46, "least_unscreened_plasma_energy_over_polarisations_eV": 3.73, "polarisation_of_plasmon_and_onset": "along b", "lowest_plasmon_eV": 10.78, "interband_onset_eV": null, "reflectance_percent": {"450 nm": 72, "550 nm": 71, "633 nm": 70, "650 nm": 70}, "permittivity_at_633_nm": {"ε1": -7.4, "ε2": 50}, "interband_ε2": {"0.5 eV": 185, "0.75 eV": 111, "1 eV": 83, "1.25 eV": 61, "1.5 eV": 54, "2 eV": 49, "3 eV": 30, "5 eV": 7.9}, "plasmonic_quality_−ε1/ε2_at_633_nm": 0.15, "colour_CIELAB": {"L*": 87, "a*": 0, "b*": -1, "C*": 1}, "sunlight_absorbed_by_an_opaque_piece_percent": 26, "daylight_through_a_10_nm_film_percent": 7, "width_of_hyperbolic_range_eV": 0.0, "absorption_of_a_small_sphere_in_water_um2_per_um3": {"400 to 700 nm": 5.9, "700 to 1350 nm": 2.3}, "mean_interband_ε2_from_800_to_2500_nm": 90}, "structure": {"cell": {"a": 4.234, "b": 2.699, "c": 13.854}, "sites": [["Ni", "2a", 0, 0, 0], ["Ru", "2a", 0, 0, 0.3347], ["Ru", "2a", 0, 0, 0.6651], ["Ru", "2b", 0.5, 0, 0.1064], ["Ru", "2b", 0.5, 0, 0.4483], ["Ir", "2b", 0.5, 0, 0.7784]], "relaxed_in": "r²SCAN", "starting_structure": "a calculated one from the Alexandria database"}, "ground_state": {"method": "r²SCAN", "program": "dft", "energy_above_hull_meV_per_atom": 68, "magnetic_order": "none"}, "notes_on_the_results": {"notes": ["The free electrons' plasma energy is 5.46 eV (5.9 along a, 6.4 along b and 3.7 along c). The plasmon is given for light polarised along b, where the crystal conducts best. That polarisation's ε₁ first rises through zero at 1.42 eV, but with an ε₂ of 50 that is too damped to count as a plasmon. The lowest zero that is sharp, or has little loss, is the plasmon at 10.78 eV.", "For light polarised along b, the ε₂ of the transitions between bands is already over 1 at 0.3 eV, the lowest energy that is looked at, so no onset is given. A clear window, in which it stays under 1 just above the plasmon, is looked for only where the plasmon lies under 5 eV.", "At 633 nm, by axis, ε is −19 + 48i along a, 2.0 + 52i along b and −5.0 + 49i along c. Depending on the polarisation, it reflects 73% along a, 67% along b and 69% along c, a contrast of 6 points.", "The absorption of a small sphere of it in water has no strong, clear peak between 0.5 and 5 eV, but rises to 38 μm² per μm³ by 5 eV. The sphere's plasmon needs ε₁ near −3.5 and a small ε₂.", "From 1.43 eV to 2.05 eV, ε₁ is negative for one polarisation and positive for another, and that is the widest of several such stretches. But to count as hyperbolic it has to be larger in size than ε₂ in both, and no such range is 0.05 eV wide. Within that stretch it comes nearest at 1.56 eV, where ε is −27 + 54i along a, 2.8 + 51i along b and −2.7 + 56i along c."]}, "run_times": {"this_property": ["r²SCAN single point with independent-particle optics (6 atoms, 800 k-points, 400-point k-mesh for the optics, 108 bands, k·p interpolation between the k-points): 3.0 min on 4 vCPUs (Intel Xeon)."]}}